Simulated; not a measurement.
{"formula": "CaY4S7", "space_group": "Cm", "property": "band gap", "method": {"name": "HSE06, without phonons or spin–orbit coupling, but for the values that name the coupling", "program": "dft", "known_error": "In our tests on 150 semiconductors to which it gave 1 to 4 eV, HSE06 missed the measured gap by 0.3 eV on average, and was up to about 1 eV too narrow in ionic ones."}, "notes": ["HSE06's band edges were sought on its k-mesh, at points where the ground state's bands lie at or near their edges, and where its own levels pointed to a narrower gap. So a place that symmetry doesn't fix is usually taken from those bands, and is only rough.", "Coordinates of k are in the reciprocal axes of the conventional cell."], "values": {"band_gap_eV": 1.94, "gap_type": "indirect", "valence_top_at": "Γ", "conduction_bottom_at": "zone-boundary point k = (1, 0, 0)", "least_direct_gap_eV": 2.37, "least_direct_gap_at": "near k = (0.79, 0, −0.15)", "band_gap_with_spin_orbit_eV": 1.94}, "structure": {"cell": {"a": 12.869, "b": 3.837, "c": 11.657, "beta": 104.87}, "sites": [["Ca", "2a", 0, 0, 0], ["Y", "2a", 0.1199, 0, 0.4189], ["Y", "2a", 0.2278, 0, 0.8439], ["Y", "2a", 0.4252, 0, 0.6193], ["Y", "2a", 0.8138, 0, 0.2283], ["S", "2a", 0.0755, 0, 0.632], ["S", "2a", 0.1613, 0, 0.2073], ["S", "2a", 0.3682, 0, 0.0683], ["S", "2a", 0.4616, 0, 0.3711], ["S", "2a", 0.6067, 0, 0.9023], ["S", "2a", 0.7786, 0, 0.4724], ["S", "2a", 0.8505, 0, 0.7697]], "relaxed_in": "r²SCAN", "starting_structure": "a calculated one from the Alexandria database"}, "ground_state": {"method": "r²SCAN", "program": "dft", "energy_above_hull_meV_per_atom": 27, "band_gap_eV": 1.44, "magnetic_order": "none"}, "notes_on_the_results": {"notes": ["Spin–orbit coupling doesn't change the gap in r²SCAN on this structure, and so is taken not to change HSE06's."]}, "run_times": {"this_property": ["HSE06 single point with band energies (12 atoms, 80 k-points, bands at 3 k-points): 43 s on 16 vCPUs (AMD EPYC).", "r²SCAN+SOC single point with band energies (12 atoms, 36 k-points, with a search for the band edges over many further k-points): 50 s on 16 vCPUs (AMD EPYC).", "Together these used 25 vCPU-minutes.", "Of these, the runs added for a study of the band edges with spin–orbit coupling (methods run: r²SCAN+SOC) used 13 vCPU-minutes.", "A calculation may also rest on runs that weren't added for it."]}}